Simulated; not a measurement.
{"series": "Ions by the loss of F from SiF2IX, in the gas", "what_changes": "the ligand X", "about": "These values are gathered from the members' own records, and the series may have further members that aren't given here. A pair of members is compared in the methods that have both. The methods disagree on it if two put it in opposite orders, each by more than any stated margin, and it's otherwise too close to tell if one is within that margin. Signs are counted likewise. A percentage is null where the mean size is within the margin. Agreement between methods doesn't show that they're right.", "quantities": [{"quantity": "the threshold at 0 K of dissociative attachment, with the electron on what is lost, in eV", "methods_and_checks": ["A threshold is the least energy that an electron has to bring for the parts at rest, with no barrier or resonance calculated, and a negative one means that the step gives out energy. Single points in PySCF, in a triple-zeta basis with diffuse functions (quadruple zeta for CCSD(T)), on ωB97X-D3(BJ) structures, with a shared spin–orbit shift and, unless the value is vertical, zero-point energy. A member may never have been made. Each ion has the lowest form that any start reached. Other isomers weren't searched for, and may lie lower. Thresholds of attachment aren't checked against measurements."], "members": [{"member": "e⁻ + SiHF2I → SiHFI + F⁻ (X = H)", "ωB97M-V": 3.35, "PBE0-D3(BJ)": 3.17, "r²SCAN-D4": 3.21, "B2GP-PLYP-D3(BJ)": 3.25, "CCSD(T)": 3.37}, {"member": "e⁻ + SiF2ClI → SiFClI + F⁻ (X = Cl)", "ωB97M-V": 3.28, "PBE0-D3(BJ)": 3.1, "r²SCAN-D4": 3.14, "B2GP-PLYP-D3(BJ)": 3.17, "CCSD(T)": 3.32}, {"member": "e⁻ + SiF2BrI → SiFBrI + F⁻ (X = Br)", "ωB97M-V": 3.22, "PBE0-D3(BJ)": 3.03, "r²SCAN-D4": 3.07, "B2GP-PLYP-D3(BJ)": 3.1, "CCSD(T)": 3.25}], "agreement": {"margin": 0.05, "all methods": {"on_each_member's_sign": {"agree": 3, "disagree": 0}, "on_each_pair's_order": {"agree": 2, "disagree": 0, "too_close_to_tell": 1}}, "PBE0-D3(BJ) against ωB97M-V": {"on_each_member's_sign": {"agree": 3, "disagree": 0}, "on_each_pair's_order": {"agree": 3, "disagree": 0}, "mean_difference": -0.183, "mean_absolute_difference_as_percent_of_the_mean_size": 5.6, "mean_absolute_difference_in_changes_between_members_as_percent_of_their_mean_size": 7.7}, "r²SCAN-D4 against ωB97M-V": {"on_each_member's_sign": {"agree": 3, "disagree": 0}, "on_each_pair's_order": {"agree": 3, "disagree": 0}, "mean_difference": -0.143, "mean_absolute_difference_as_percent_of_the_mean_size": 4.4, "mean_absolute_difference_in_changes_between_members_as_percent_of_their_mean_size": 7.7}, "B2GP-PLYP-D3(BJ) against ωB97M-V": {"on_each_member's_sign": {"agree": 3, "disagree": 0}, "on_each_pair's_order": {"agree": 3, "disagree": 0}, "mean_difference": -0.11, "mean_absolute_difference_as_percent_of_the_mean_size": 3.4, "mean_absolute_difference_in_changes_between_members_as_percent_of_their_mean_size": 15.4}, "CCSD(T) against ωB97M-V": {"on_each_member's_sign": {"agree": 3, "disagree": 0}, "on_each_pair's_order": {"agree": 2, "disagree": 0, "too_close_to_tell": 1}, "mean_difference": 0.03, "mean_absolute_difference_as_percent_of_the_mean_size": 0.9, "mean_absolute_difference_in_changes_between_members_as_percent_of_their_mean_size": 15.4}}}, {"quantity": "the threshold at 0 K of dissociative ionisation, in eV", "methods_and_checks": ["A threshold is the least energy that an electron has to bring for the parts at rest, with no barrier or resonance calculated, and a negative one means that the step gives out energy. Single points in PySCF, in a triple-zeta basis with diffuse functions (quadruple zeta for CCSD(T)), on ωB97X-D3(BJ) structures, with a shared spin–orbit shift and, unless the value is vertical, zero-point energy. A member may never have been made. Each ion has the lowest form that any start reached. Other isomers weren't searched for, and may lie lower. The check that follows covers only the members that are marked as within it. On 16 measured thresholds of dissociative ionisation (of halomethanes, three hydrides and three carbonyls), ωB97M-V is off by a mean of 0.25 eV (2.1%), which passes the limit of 3% that was set beforehand, as do its trends."], "members": [{"member": "e⁻ + SiHF2I → SiHFI⁺ + F + 2 e⁻ (X = H)", "ωB97M-V": 14.34, "PBE0-D3(BJ)": 14.22, "r²SCAN-D4": 14.36, "B2GP-PLYP-D3(BJ)": 14.28, "CCSD(T)": 14.4}, {"member": "e⁻ + SiF2ClI → SiFClI⁺ + F + 2 e⁻ (X = Cl)", "ωB97M-V": 14.37, "PBE0-D3(BJ)": 14.24, "r²SCAN-D4": 14.37, "B2GP-PLYP-D3(BJ)": 14.31, "CCSD(T)": 14.44}, {"member": "e⁻ + SiF2BrI → SiFBrI⁺ + F + 2 e⁻ (X = Br)", "ωB97M-V": 14.22, "PBE0-D3(BJ)": 14.07, "r²SCAN-D4": 14.2, "B2GP-PLYP-D3(BJ)": 14.14, "CCSD(T)": 14.27}], "agreement": {"margin": 0.05, "all methods": {"on_each_member's_sign": {"agree": 3, "disagree": 0}, "on_each_pair's_order": {"agree": 2, "disagree": 0, "too_close_to_tell": 1}}, "PBE0-D3(BJ) against ωB97M-V": {"on_each_member's_sign": {"agree": 3, "disagree": 0}, "on_each_pair's_order": {"agree": 2, "disagree": 0, "too_close_to_tell": 1}, "mean_difference": -0.133, "mean_absolute_difference_as_percent_of_the_mean_size": 0.9, "mean_absolute_difference_in_changes_between_members_as_percent_of_their_mean_size": 20.0}, "r²SCAN-D4 against ωB97M-V": {"on_each_member's_sign": {"agree": 3, "disagree": 0}, "on_each_pair's_order": {"agree": 2, "disagree": 0, "too_close_to_tell": 1}, "mean_difference": 0.0, "mean_absolute_difference_as_percent_of_the_mean_size": 0.1, "mean_absolute_difference_in_changes_between_members_as_percent_of_their_mean_size": 26.7}, "B2GP-PLYP-D3(BJ) against ωB97M-V": {"on_each_member's_sign": {"agree": 3, "disagree": 0}, "on_each_pair's_order": {"agree": 2, "disagree": 0, "too_close_to_tell": 1}, "mean_difference": -0.0667, "mean_absolute_difference_as_percent_of_the_mean_size": 0.5, "mean_absolute_difference_in_changes_between_members_as_percent_of_their_mean_size": 13.3}, "CCSD(T) against ωB97M-V": {"on_each_member's_sign": {"agree": 3, "disagree": 0}, "on_each_pair's_order": {"agree": 2, "disagree": 0, "too_close_to_tell": 1}, "mean_difference": 0.06, "mean_absolute_difference_as_percent_of_the_mean_size": 0.4, "mean_absolute_difference_in_changes_between_members_as_percent_of_their_mean_size": 13.3}}}, {"quantity": "the threshold at 0 K of dissociative attachment, with the electron on what remains, in eV", "methods_and_checks": ["A threshold is the least energy that an electron has to bring for the parts at rest, with no barrier or resonance calculated, and a negative one means that the step gives out energy. Single points in PySCF, in a triple-zeta basis with diffuse functions (quadruple zeta for CCSD(T)), on ωB97X-D3(BJ) structures, with a shared spin–orbit shift and, unless the value is vertical, zero-point energy. A member may never have been made. Each ion has the lowest form that any start reached. Other isomers weren't searched for, and may lie lower. Thresholds of attachment aren't checked against measurements."], "members": [{"member": "e⁻ + SiHF2I → SiHFI⁻ + F (X = H)", "ωB97M-V": 4.2, "PBE0-D3(BJ)": 4.13, "r²SCAN-D4": 4.32, "B2GP-PLYP-D3(BJ)": 4.32, "CCSD(T)": 4.33}, {"member": "e⁻ + SiF2ClI → SiFClI⁻ + F (X = Cl)", "ωB97M-V": 3.52, "PBE0-D3(BJ)": 3.46, "r²SCAN-D4": 3.66, "B2GP-PLYP-D3(BJ)": 3.62, "CCSD(T)": 3.68}, {"member": "e⁻ + SiF2BrI → SiFBrI⁻ + F (X = Br)", "ωB97M-V": 3.39, "PBE0-D3(BJ)": 3.32, "r²SCAN-D4": 3.52, "B2GP-PLYP-D3(BJ)": 3.48, "CCSD(T)": 3.54}], "agreement": {"margin": 0.05, "all methods": {"on_each_member's_sign": {"agree": 3, "disagree": 0}, "on_each_pair's_order": {"agree": 3, "disagree": 0}}, "PBE0-D3(BJ) against ωB97M-V": {"on_each_member's_sign": {"agree": 3, "disagree": 0}, "on_each_pair's_order": {"agree": 3, "disagree": 0}, "mean_difference": -0.0667, "mean_absolute_difference_as_percent_of_the_mean_size": 1.8, "mean_absolute_difference_in_changes_between_members_as_percent_of_their_mean_size": 1.2}, "r²SCAN-D4 against ωB97M-V": {"on_each_member's_sign": {"agree": 3, "disagree": 0}, "on_each_pair's_order": {"agree": 3, "disagree": 0}, "mean_difference": 0.13, "mean_absolute_difference_as_percent_of_the_mean_size": 3.5, "mean_absolute_difference_in_changes_between_members_as_percent_of_their_mean_size": 2.5}, "B2GP-PLYP-D3(BJ) against ωB97M-V": {"on_each_member's_sign": {"agree": 3, "disagree": 0}, "on_each_pair's_order": {"agree": 3, "disagree": 0}, "mean_difference": 0.103, "mean_absolute_difference_as_percent_of_the_mean_size": 2.8, "mean_absolute_difference_in_changes_between_members_as_percent_of_their_mean_size": 3.7}, "CCSD(T) against ωB97M-V": {"on_each_member's_sign": {"agree": 3, "disagree": 0}, "on_each_pair's_order": {"agree": 3, "disagree": 0}, "mean_difference": 0.147, "mean_absolute_difference_as_percent_of_the_mean_size": 4.0, "mean_absolute_difference_in_changes_between_members_as_percent_of_their_mean_size": 3.7}}}]}